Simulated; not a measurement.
{"formula": "Sr4V2O4(Se2O5)(SeO3)4", "space_group": "Fdd2", "property": "relaxed structure and ground state", "method": {"name": "AM05", "program": "VASP 6.6.1", "in_general": "The crystal is relaxed with density functional theory in VASP, a plane-wave PAW code, using AM05, a GGA functional, with spin. DFT starts from a learned potential's guess (PET-MAD or PET-OMat) where that lies near the starting structure, and from the starting structure too where the guess goes far. A few collinear magnetic orders are tried wherever a moment survives, and the relaxation keeps the starting symmetry unless such an order lowers it. All this is at 0 K, for perfectly ordered crystals, without zero-point energy, spin–orbit coupling, a Hubbard U or long-range dispersion forces. VASP gives the energies, forces and stresses, and our own optimiser moves the atoms and the cell, with the stress corrected for the finite cutoff."}, "structure": {"cell": {"a": 12.106, "b": 25.879, "c": 13.12}, "sites": [["Sr", "16b", 0.103, 0.2123, 0], ["Sr", "16b", 0.1215, 0.3733, 0.9742], ["V", "16b", 0.1056, 0.1314, 0.2562], ["Se", "16b", 0.0992, 0.0635, 0.9543], ["Se", "16b", 0.1054, 0.4478, 0.7229], ["Se", "16b", 0.1277, 0.0183, 0.512], ["O", "8a", 0, 0, 0.4452], ["O", "16b", 0.0144, 0.4221, 0.5303], ["O", "16b", 0.0376, 0.4028, 0.7988], ["O", "16b", 0.0388, 0.214, 0.5494], ["O", "16b", 0.0443, 0.053, 0.836], ["O", "16b", 0.0583, 0.1655, 0.161], ["O", "16b", 0.0808, 0.0442, 0.6217], ["O", "16b", 0.0705, 0.1549, 0.3961], ["O", "16b", 0.0789, 0.21, 0.8017], ["O", "16b", 0.0848, 0.3291, 0.463], ["O", "16b", 0.0867, 0.3716, 0.1831]], "relaxed_in": "AM05", "starting_structure": "a measured one from the Crystallography Open Database", "before_relaxation": {"space_group": "Fdd2", "cell": {"a": 12.158, "b": 25.161, "c": 12.859}, "sites": [["Sr", "16b", 0.1094, 0.2143, 0], ["Sr", "16b", 0.1212, 0.3794, 0.9769], ["V", "16b", 0.1055, 0.1305, 0.2555], ["Se", "16b", 0.098, 0.061, 0.9578], ["Se", "16b", 0.1099, 0.4502, 0.7235], ["Se", "16b", 0.1206, 0.0255, 0.5062], ["O", "8a", 0, 0, 0.4412], ["O", "16b", 0.0166, 0.4251, 0.53], ["O", "16b", 0.0352, 0.4066, 0.7971], ["O", "16b", 0.0388, 0.2139, 0.5562], ["O", "16b", 0.0476, 0.0522, 0.8357], ["O", "16b", 0.0553, 0.1654, 0.1604], ["O", "16b", 0.0653, 0.0527, 0.6126], ["O", "16b", 0.0691, 0.1548, 0.3994], ["O", "16b", 0.0763, 0.2198, 0.8026], ["O", "16b", 0.0809, 0.3288, 0.4579], ["O", "16b", 0.0894, 0.3703, 0.1901]]}}, "values": {"volume_Å3_per_atom": 15.57, "density_g_per_cm3": 4.08, "band_gap_eV": 2.73, "least_direct_gap_eV": 2.73, "magnetic_order": "none"}, "measured": ["Measured at an unlisted temperature: a = 12.158 Å, b = 25.161 Å and c = 12.859 Å (Yeon et al., Inorganic Chemistry, 2011; COD 4327890). The relaxed volume is 4.5% larger. In the measured cell, the relaxed fractional coordinates put the farthest atom 0.31 Å from its measured place."], "notes_on_the_results": {"notes": ["Relaxed Sr₄V₂O₄(Se₂O₅)(SeO₃)₄: space group Fdd2, 66 atoms in the primitive cell, 15.57 Å³ per atom, 4.08 g/cm³", "Neighbours: Sr1 has 8 O at 2.49 to 2.89 Å [1 more O at 3.24 Å]. Sr2 has 8 O (7 at 2.52 to 2.77 and 1 at 3.14 Å) [1 more O at 3.46 Å]. V has 5 O (2 at 1.63 to 1.64 and 3 at 1.92 to 2.03 Å, the nearest two 110° apart). Se1, Se2 and Se3 have 3 O at 1.68 to 1.84 Å [SeO₃ trigonal pyramid]. O1 has 2 Se at 1.84 Å (123° apart). O2 has 1 Se at 1.74 Å and 1 V at 1.92 Å (Se–O–V 132°). O3 and O8 have 1 Se at 1.74 to 1.75 Å, 1 V at 1.98 to 2.03 Å (Se–O–V 123 to 128°) and 1 Sr at 2.63 to 2.64 Å. O4 and O7 have 1 Se at 1.68 to 1.69 Å and 2 Sr (1 at 2.52 to 2.65 and 1 at 2.82 to 3.14 Å). O5 and O11 have 1 Se at 1.71 to 1.72 Å and 3 Sr at 2.55 to 2.89 Å. O6 and O10 have 1 V at 1.63 to 1.64 Å and 1 Sr at 2.49 to 2.56 Å. O9 has 1 Se at 1.68 Å and 2 Sr at 2.54 and 2.62 Å. The shortest Sr–Se distance is 3.41 Å and Sr–V 3.85 Å.", "DFT ends in this structure both from the starting structure and from a learned potential's guess.", "Elemental O couldn't be calculated in AM05, so there is no formation energy.", "Magnetism: no moments survive from a start with parallel spins.", "Band gap (AM05): 2.73 eV, direct, at Γ."]}, "run_times": {"this_calculation": ["The learned potential PET-OMat, first guess at the structure, which DFT may not use (66 atoms): 19 s on 4 vCPUs (AMD EPYC).", "VASP, AM05 single point, 3 runs (66 atoms): from 9.5 min (9 k-points, spin-polarised, light settings) to 25 min (32 k-points) on 32 vCPUs, summing to 45 min.", "The learned potential PET-OMat, finite-difference Hessian to precondition DFT's relaxation, 2 runs (66 atoms): 38 to 40 s each on 4 vCPUs (AMD EPYC).", "VASP, AM05 relaxation, 2 runs (66 atoms, 9 k-points): 59 min (6 steps) and 61 min (9 steps) on 32 vCPUs.", "VASP, AM05 single point with band energies (66 atoms, 9 k-points, bands at 53 k-points): 66 min on 32 vCPUs (AMD EPYC).", "Together these used 124 vCPU-hours."]}}